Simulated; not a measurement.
{"formula": "MnTiS4", "space_group": "P2/m", "property": "refractive index and optical absorption", "method": {"name": "r²SCAN+rVV10 by independent particles, moved to HSE06's gap, without excitons, local fields, phonons or spin–orbit coupling", "program": "dft", "known_error": "We have no test on magnets, and in our tests on 54 other crystals with direct gaps over 1.2 eV, it missed the refractive index measured below the gap by 3% on average."}, "notes": ["HSE06 can hold up moments and open a false gap in a compound that is really a metal, as many with one d electron or a mixed valence are.", "The onsets share the error of HSE06's gap. In our tests on 44 magnetic insulators of 3d metals, HSE06 missed the measured gap, mostly an edge of absorption, by 0.7 eV on average, and was usually too wide.", "The remaining notes are on the crystal's structure and ground state.", "r²SCAN+rVV10 can choose the wrong magnetic order, or give one to a crystal that really has none."], "caution": "Some of these results are doubtful; see the notes after them.", "values": {"refractive_index_at_long_wavelengths": 3.94, "electronic_permittivity": 15.5, "refractive_index_at_589_nm": 3.86, "refractive_index_at_589_nm_by_polarisation": {"along b": 3.51, "at 40° from c": 3.69, "at 39° from a": 4.36}, "birefringence_at_long_wavelengths": 1.187, "birefringence_at_589_nm": 0.855, "abbe_number": null, "onset_of_direct_absorption_at_1_per_μm_eV": 0.9, "onset_above_band_gap_eV": 0.38, "onset_of_direct_absorption_at_10_per_μm_eV": 1.1, "direct_absorption_at_589_nm_per_μm": 32, "efficiency_of_an_ideal_solar_cell_0.5_μm_thick_by_direct_absorption_percent": 12.5}, "structure": {"cell": {"a": 5.798, "b": 3.379, "c": 5.728, "beta": 90.51}, "sites": [["Mn", "1a", 0, 0, 0], ["Ti", "1e", 0.5, 0.5, 0], ["S", "2m", 0.3246, 0, 0.7556], ["S", "2n", 0.1581, 0.5, 0.2361]], "relaxed_in": "r²SCAN+rVV10", "starting_structure": "a calculated one from the Alexandria database"}, "ground_state": {"method": "r²SCAN+rVV10", "program": "dft", "energy_above_hull_meV_per_atom": 26, "magnetic_order": "antiferromagnetic"}, "notes_on_the_results": {"notes": ["Every transition is moved up by 0.41 eV, which makes the least direct gap 0.79 eV, as in HSE06. The band gap in HSE06 is 0.53 eV, and without phonons nothing is absorbed between the two.", "The transition across r²SCAN+rVV10's least direct gap is weak: its Kane energy 2|p|²/m is 0.10 eV, as a mean over polarisations. The first transition at that point whose mean Kane energy is 1 eV or more lies 0.19 eV higher.", "Some polarisation reaches 1 per μm at 0.83 eV, and at 1.07 eV all of them do, a spread of 0.24 eV. The first polarisation lies at 10° from a and the last along c, 79° apart. In between, the strongest absorption falls back to 1.0 per μm, at 0.88 eV.", "Up to 8 eV, the mean ε₂, smoothed by 0.1 eV, has peaks of 13 at 1.6 eV, 14 at 2.3 eV and 11 at 4.8 eV.", "Light of 589 nm lies above the direct gap, so the index there is the real part of a complex one, which we haven't tested and which can change fast with the wavelength. The mean index doesn't rise from 656 nm to 486, where it is 3.68 and 3.30, so it has no Abbe number.", "Sunlight (AM1.5G) offers 66.0 mA/cm² above the band gap of 0.53 eV, of which a film 500 nm thick on a mirror, with no reflection at its front, absorbs 52.5 by direct transitions. With only the radiative loss of a perfect absorber with that gap, a film's efficiency would be 12.5%. That is as uncertain as the absorption near the edge.", "The shift exceeds the gap that it corrects, so the strength of the absorption near the edge is uncertain. Where that absorption is strong, the index is uncertain too, even at long wavelengths. In a magnet one shift for all transitions is crude, and those within an ion's own shell, which colour many such crystals, are missing. Local fields would lower the index and the absorption most for light polarised perpendicular to its layers. In our tests on four layered semiconductors, that index less the one within the layers was 0.2 to 0.6 too high, so a large birefringence may be half the real one, and a small one many times too small or of the wrong sign.", "The remaining notes are on the crystal's structure and ground state.", "Calculated moments can open a gap as narrow as this crystal's in one that is really a metal, as r²SCAN's do in TaSe₂, though a real gap may also be wider."]}, "run_times": {"this_property": ["HSE06 single point with band energies, 3 runs (12 atoms, 36 k-points, spin-polarised): from 32 s to 38 s (both of those: bands at 9 k-points) on 16 vCPUs (AMD EPYC), summing to 1.7 min.", "PBEsol+U single point, 6 runs (12 atoms, 12 k-points, spin-polarised): 5 to 9 s each on 4 vCPUs (Intel Xeon), summing to 44 s.", "PBEsol+U search for the lowest filling of the orbitals (12 atoms, 12 k-points, spin-polarised, light settings): 5 s on 4 vCPUs (Intel Xeon).", "r²SCAN+rVV10 single point with independent-particle optics (12 atoms, 360 k-points, 90-point k-mesh for the optics, 116 bands, k·p interpolation between the k-points, spin-polarised): 43 s on 16 vCPUs (AMD EPYC).", "r²SCAN+rVV10 single point with independent-particle optics (12 atoms, 360 k-points, 1 k-point for the optics, 35 empty bands, spin-polarised): 35 s on 16 vCPUs (AMD EPYC).", "Together these used 52 vCPU-minutes."]}}